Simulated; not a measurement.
{"formula": "Sc3In", "space_group": "P6_3/mmc", "property": "sound speeds, the Debye temperature, and rough estimates of the thermal conductivity", "method": {"name": "Christoffel's equation for sound, starting from the crystal as relaxed in rev-vdW-DF2", "program": "VASP 6.6.1", "run_in": "rev-vdW-DF2", "by_quantity": ["Debye temperature, longitudinal speed of sound, transverse speed of sound: rev-vdW-DF2, from the elastic constants"], "in_general": "The elastic constants, from strained cells in the ground state's own method, give the speeds and the Debye temperature. Cahill's model gives the conductivity of a glass, and Slack's formula a rough one for the crystal, with no scattering calculated and the anharmonicity guessed from Poisson's ratio. In our test on 51 measured crystals, with r²SCAN's elastic constants, Slack's was typically off by a factor of 2.6, either way. The ground state's own program gives the stresses. Our own scripts fit the elastic constants to them, and apply the published formulas."}, "values": {"longitudinal_sound_speed_of_a_polycrystal_in_km/s": 5.12, "shear_sound_speed_of_a_polycrystal_in_km/s": 2.96, "Debye_mean_of_the_sound_speeds_in_km/s": 3.29, "highest_sound_speed_in_any_direction_in_km/s": 5.2, "lowest_sound_speed_in_any_direction_in_km/s": 2.84, "acoustic_impedance_of_a_polycrystal_in_MRayl": 23.5, "Debye_temperature_from_the_elastic_constants_in_K": 346, "least_lattice_thermal_conductivity_at_300_K_by_Cahill's_model_in_W/(m_K)": 0.71, "lattice_thermal_conductivity_at_300_K_by_Slack's_formula_in_W/(m_K)": null}, "structure": {"cell": {"a": 6.354, "c": 5.173}, "sites": [["Sc", "6h", 0.8315, 0.663, 0.25], ["In", "2c", "1/3", "2/3", 0.25]], "relaxed_in": "rev-vdW-DF2", "starting_structure": "a measured one from the Crystallography Open Database"}, "notes_on_the_results": {"notes": ["Sound, from the elastic constants by VASP's rev-vdW-DF2: in a polycrystal 5.12 km/s lengthwise and 2.96 in shear, from a bulk modulus of 66.8 GPa, a shear modulus of 40.2 GPa and a density of 4.58 g/cm³. Its acoustic impedance is 23.5 MRayl.", "The three waves' speeds in km/s are 5.04, 3.08 and 2.84 along a; 5.17, 3.08 and 3.08 along c. Over all directions they range from 2.84 to 5.20.", "Debye temperature: 346 K, from a mean speed of 3.29 km/s, which is over the single crystal's directions and weights the slowest waves most.", "Cahill's model gives 0.71 W/(m K) at 300 K for the conductivity that its lattice would have as a glass, which is roughly the least that it could have.", "In rev-vdW-DF2 it is a metal, whose electrons carry and scatter heat, so Slack's estimate is left out."]}, "run_times": {"this_calculation": ["The learned potential PET-OMat, finite-difference Hessian to precondition DFT's relaxation, 5 runs (8 atoms): 9 to 11 s each on 4 vCPUs (Intel Xeon), summing to 48 s.", "VASP, rev-vdW-DF2 relaxation in a fixed cell for the elastic constants, 5 runs (8 atoms, 1,573 k-points, spin-polarised): from 7.4 min (2 steps) to 90 min (3 steps) on 16 vCPUs, summing to 3.0 h.", "Together these used 48 vCPU-hours."]}}